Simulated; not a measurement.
{"formula": "InF3", "space_group": "R-3c", "property": "an insulator's quasiparticle gap, as photoemission measures it", "method": {"name": "G₀W₀, starting from the crystal as relaxed in r²SCAN", "program": "dft", "settings": {"start": "PBE"}, "as_run": ["G₀W₀ from PBE, by the DFT code, on the structure that r²SCAN relaxed in the DFT code, with the screening's full dependence on frequency and without spin–orbit coupling or phonons."], "by_quantity": ["band gap, least direct gap: G₀W₀ from PBE"], "in_general": "One step of many-body perturbation theory corrects a starting functional's band edges for screened exchange and correlation. Excitons, phonons and spin–orbit coupling, which usually lower absorption edges, are left out. Started from r²SCAN it averaged 0.1 eV above 24 simple solids' measured gaps, and started from HSE06 0.3, scattering by 0.2. From r²SCAN, shallow filled d levels left gaps too narrow, by 1.4 eV in CuCl and 0.5 in ZnO, probably partly because our basis is incomplete. The DFT code calculates the quasiparticle levels. Our own scripts extrapolate them in plane waves and k-points, interpolate the corrections onto the crystal's denser bands, and for heavy atoms may estimate spin–orbit coupling from its effect in r²SCAN.", "caveats": ["One step of GW depends on its start. From PBE it usually leaves gaps too narrow, most with shallow filled d levels, or where it more than doubles PBE's gap."]}, "notes": ["G₀W₀ from PBE, by the DFT code, on the structure that r²SCAN relaxed in the DFT code, with the screening's full dependence on frequency and without spin–orbit coupling or phonons."], "values": {"band_gap_by_G₀W₀_from_PBE_in_eV": 8.02, "least_direct_gap_by_G₀W₀_from_PBE_in_eV": 8.02, "excess_of_the_least_direct_gap_over_the_band_gap_by_G₀W₀_from_PBE_in_eV": 0}, "structure": {"cell": {"a": 5.294, "c": 14.604}, "sites": [["In", "6b", 0, 0, 0], ["F", "18e", 0.3667, 0, 0.25]], "relaxed_in": "r²SCAN", "starting_structure": "a measured one from the Crystallography Open Database"}, "notes_on_the_results": {"notes": ["Band gap by G₀W₀: 8.02 eV, direct, at Γ. Other k-points, in another valley or along a flat band, lie so near an edge in energy that whether the gap is direct is too close to tell. Taken at face value, the valence band is about as high at the zone-boundary point k = (0, 0.5, 1) as at Γ. In r²SCAN the valence-band top is at the zone-boundary point k = (0, 0.5, 1), where G₀W₀'s band is too near its own top to tell which is higher. Here k is in the reciprocal axes of the conventional cell.", "In PBE, G₀W₀'s two edge states lie 4.44 eV apart. That is 0.10 eV more than PBE's gap, so they aren't both PBE's own band edges. With bare exact exchange in place of PBE's exchange and correlation they would lie 16.0 eV apart, so screening takes back 8.0 eV. The quasiparticles' weights Z are 0.79 at the top and 0.86 at the bottom.", "Convergence: 64 k-points, with the screening and the empty bands cut off at 100 eV, give an unconverged 7.48 eV. Extrapolating the mesh, from 27 and 64 points, changes that by −0.01 eV. Extrapolating the basis, by runs with harder PAW files and cutoffs of up to 400 eV on a coarser mesh, and by a remainder that is fitted to higher cutoffs in small cells, changes it by +0.55 eV. The numerical error is about ±0.10 eV, mostly from the basis.", "Spin–orbit coupling changes r²SCAN's gap by under 0.02 eV."], "on_the_method": {"caveats": ["The numerical error is about ±0.10 eV, mostly from the basis."], "uncertainty_of_the_calculation": {"band gap": "0.1 eV"}}}, "run_times": {"this_calculation": ["G₀W₀@PBE quasiparticle energies with their ground state, 5 runs (8 atoms): from 4 s (4 k-points, 302 bands, 100 eV screening cutoff) to 2.2 min (4×4×4 k-mesh, 302 bands, 100 eV screening cutoff) on 4 vCPUs (AMD EPYC), summing to 4.4 min.", "G₀W₀@PBE quasiparticle energies with their ground state (8 atoms, 4 k-points, 2,189 bands, 400 eV screening cutoff): 3.4 min on 16 vCPUs (AMD EPYC).", "r²SCAN single point with band energies (8 atoms, 108 k-points, bands at 12 k-points): 4 s on 4 vCPUs (AMD EPYC).", "r²SCAN+SOC single point with band energies (8 atoms, 108 k-points, with a search for the band edges over many further k-points): 4 s on 16 vCPUs (AMD EPYC).", "Together these used 74 vCPU-minutes."]}}